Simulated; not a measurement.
{"film": "amorphous Ga–Zn oxide (Ga:Zn = 1:2)", "defect": "an added O₂ molecule", "series": "O₂ molecules in amorphous Ga–Zn oxide (Ga:Zn = 1:2), from site to site", "method": "Plane-wave PAW DFT in our DFT code, at the one k-point (¼, ¼, ¼) and at the film's own fixed lattice. r²SCAN found the structures, with the middle of a smooth cutoff at 330 eV in the searches and then at 540 eV. HSE06, DD-PBE0 and HISS are single points at those structures, at 510 eV. DD-PBE0 has 1/ε∞ = 0.302 of exact exchange, by the film's calculated ε∞, and HISS is a double range-separated hybrid. An even number of electrons was relaxed without spin, and then tested for a lower magnetic state in r²SCAN, but not in the hybrids. \"HSE06, relaxed\" is no single point, but has each structure converged again in HSE06. At each charge DFT relaxed starting structures about the site. Where a first round of those gave a form of the wanted sort, with an even number of electrons, a learned potential proposed more. The lowest form of that sort was taken, which needn't be the lowest in the cell. Where hops were searched, it then settled, step by step, into any lower minimum that it reaches with its charge kept, either over less than 0.2 eV or, if that minimum is no hop away, by a way no higher than its lowest hop. The film wasn't annealed about it. The two added O stay bonded: as a molecule at 0, a superoxide at −1 and a peroxide at −2. Unlike other even forms, the molecule was relaxed with spin, as a triplet, and has to keep at least 1.4 of its spin of 2 on its own atoms. Two separate added O may lie lower, and so may the charge −4, as two oxide ions. The first starts lay within about 3.5 Å of the chosen O, and were followed wherever they relaxed to. No dispersion correction was added, which would lower a molecule's energy in the film. Its turning and rattling are treated as harmonic vibrations, which is crude in a wide void. A formation energy has the Fermi level at the same method's conduction edge, counts O from ½O₂ at rest, and has Kumagai and Oba's correction for a charge's images. A level (q/q′) is the Fermi level at which those charges' lowest forms tie. Unless they say otherwise, levels are counted from the same method's conduction edge in the perfect cell, with its atoms at rest, so a positive one is in the band. The valence edge is that cell's highest filled level, and a level under it means that the holes would rather be in the band. Two charges' forms may lie at different places, and what is calculated from both then includes the energy of that move. The edges are from a 2×2×2 mesh through Γ. Electrons that spread over more than a quarter of the atoms are the band's, and give no value. Atoms' charges and spins, lengths and harmonic wavenumbers are r²SCAN's, the last with all but the defect's own atoms held. A free energy adds the ideal gases, those atoms' modes and an O₂'s spin states, less the chosen O's three modes for each O of the film that those atoms include or replace, and no other change in the film's vibrations or edges. To see whether the glass itself had relaxed, each of r²SCAN's forms was undone and relaxed, which can miss a gain. A form one hop away wasn't, and may include one. It's the end of a hop that was recorded, and others may end lower. In, Ga and Zn count as bonded to O, F or N within 2.65, 2.35 and 2.5 Å, and to Cl within 0.35 more. Two anions are bonded within 2.1 Å, or 2.3 with Cl. A metal's count of O leaves out an added O₂. Its bond to O is broken or made if it passes that length by 0.15 Å on both sides. Coordinates are in Å from the middle of the defect's anions, or from the O that has most of a lone hole, as are a form's distances to the chosen site and to other forms. The film's change leaves out any atom that is added or taken out, with its bonds.", "film's_making": "The film is modelled by 7 cubic, periodic and stoichiometric cells of 156 atoms, with no surface and no hydrogen of their own. A learned potential cooled each from a melt, at 30 K/ps from 1,900 to 700 K, at no pressure. Most compositions were cooled more slowly, but those like this one then tend to crystallise. 1 more of this film's cells was dropped for beginning to crystallise. r²SCAN relaxed the cells to zero pressure, though a cube keeps a shear stress of about 1 GPa, and aged them: it put a vacancy (neutral, and +2) or a proton at each O, or a hydride beside each metal atom, relaxed, undid that and relaxed again, and kept any form that was over 0.04 eV lower with no O–O or metal–metal bond. A wider search can still find lower ones. A sputtered or ALD film isn't made so, and its structure may differ.", "known_errors": "At 30 sites of ten such defects in three compositions, r²SCAN's search was repeated with up to twice the starts and other random shakes. Of their 55 forms, 51 kept their energy within 0.05 eV. The other four differed by 0.3 to 0.5 eV (20 to 35% of r²SCAN's mean gap), two each way, so a search can miss a lower form. In cells four times as large, relaxed again in r²SCAN at the lower cutoff and with no new search, 55 formation energies moved by 0.13 eV, and 39 levels by 0.12 (root mean squares; both about 9% of that gap). Those of charged added O, of two holes and of two trapped electrons moved by up to 0.5. At the same structures, 16 r²SCAN levels differed in VASP by 0.04 eV, and 47 formation energies by 0.08 (root mean squares; 3 and 6% of that gap). From each method's conduction edge, 27 two-electron levels of added O, and of N, F or Cl in an O's place, lay on average 0.60 eV higher in r²SCAN than in the RPA with G₀W₀'s edge, and 0.42 higher in HSE06 (20 and 14% of G₀W₀'s gap). DD-PBE0's and HISS's differed from the RPA's by 2 and 4% of it (root mean squares).", "lab_check": "No energy or level of this defect in an amorphous film was compared with a measurement, so those and their trends with composition are unchecked. We found no sound measured energy of a peroxide of In, Ga or Zn. In crystals, the enthalpies of making Li₂O₂, SrO₂ and BaO₂ from their metals' oxides and O₂ were compared with measured ones, at 298 K and with r²SCAN's harmonic modes. HSE06's were too high by 0.29 eV for each added O (a root mean square; 49% of their size), which misses our bar of 0.2 eV, DD-PBE0's by 49%, HISS's by 41% and r²SCAN's by 27%. HSE06's changes between metals were off by 17% of the measured changes, within our bar of 50%. HSE06's gap of amorphous InGaZnO₄ is 21% under measured ones, and DD-PBE0's and HISS's are 8 to 9% over.", "cell": {"atoms": "Ga24 Zn48 O84", "side_Å": 12.54, "film's_density_g/cm³": 5.14}, "site": "cell 6, site 88, an O that was chosen beside its cell's widest void", "cell's_gap_eV": {"r²SCAN": 1.54, "HSE06": 2.76, "DD-PBE0": 3.98, "HISS": 3.66, "HSE06, relaxed": 2.77}, "calculated_static_permittivity_in_the_correction": 10.6, "charges": [{"charge": "0", "starting_structures": "28", "it_is": "a triplet O₂ molecule", "bonds": ["O–O at 1.209 Å"], "its_anions": [{"atom": "O", "its_metals_(and_how_many_O_each_has)": "none", "Bader_charge_e": -0.04, "spin": 0.95}, {"atom": "O", "its_metals_(and_how_many_O_each_has)": "none", "Bader_charge_e": -0.04, "spin": 0.94}], "from_the_chosen_site_Å": 2.73, "film's_change": {"furthest_move": "O by 0.19 Å"}, "its_own_atoms'_wavenumbers_cm⁻¹": [1572, 161, 151, 97, 70, 67], "formation_energy_eV": {"r²SCAN": 0.0, "HSE06": 0.35, "DD-PBE0": 0.34, "HISS": 0.3, "HSE06, relaxed": 0.35}, "to_add_for_a_free_energy_eV": {"against": "0.2 bar of O₂", "100 °C": 0.57, "250 °C": 0.78}}, {"charge": "−1", "starting_structures": "14", "it_is": "a superoxide ion", "bonds": ["O–O at 1.334 Å"], "its_anions": [{"atom": "O", "its_metals_(and_how_many_O_each_has)": "Zn at 2.04 Å (4 O), Zn at 2.18 Å (3 O)", "Bader_charge_e": -0.49, "spin": 0.36}, {"atom": "O", "its_metals_(and_how_many_O_each_has)": "none", "Bader_charge_e": -0.3, "spin": 0.56}], "from_the_chosen_site_Å": 3.57, "film's_change": {"furthest_move": "O by 0.73 Å", "move_over_0.5_Å": "1 O and 1 Zn", "bonds_made": "2 Zn–O"}, "atoms_within_3.5_Å_xyz": "O -0.65 -0.10 0.13; O 0.65 0.10 -0.13; Zn -1.69 -0.54 -1.56; Zn -2.22 1.27 0.77; Ga 1.50 -1.84 -1.26; Zn 0.10 -1.73 2.08; O -0.05 -1.68 -2.20; O 1.37 -2.47 0.57; O -1.30 1.16 -2.41; O 0.43 1.82 2.37; O -1.82 -1.88 1.76; O -1.37 2.86 0.22; Ga 0.13 3.18 1.22; O 1.90 -0.79 2.78", "its_own_atoms'_wavenumbers_cm⁻¹": [1138, 424, 272, 232, 164, 161], "highest_filled_Kohn–Sham_level,_where_it's_over_the_valence_edge_and_lies_at_the_defect,_from_the_conduction_edge_eV": {"r²SCAN": -1.13, "HSE06": -2.47, "DD-PBE0": -3.73, "HSE06, relaxed": -2.2}, "formation_energy_eV": {"r²SCAN": -0.46, "HSE06": -0.33, "DD-PBE0": -0.84, "HISS": -0.74, "HSE06, relaxed": -0.35}, "of_which_the_images'_correction_in_r²SCAN_eV": 0.11, "to_add_for_a_free_energy_eV": {"against": "0.2 bar of O₂", "100 °C": 0.69}}, {"charge": "−2", "starting_structures": "40", "it_is": "a peroxide ion", "bonds": ["O–O at 1.506 Å"], "its_anions": [{"atom": "O", "its_metals_(and_how_many_O_each_has)": "Zn at 2.03 Å (3 O), Zn at 2.11 Å (3 O), Zn at 2.14 Å (4 O)", "Bader_charge_e": -0.74}, {"atom": "O", "its_metals_(and_how_many_O_each_has)": "Ga at 1.97 Å (4 O)", "Bader_charge_e": -0.66}], "from_the_chosen_site_Å": 3.4, "film's_change": {"furthest_move": "Zn by 0.93 Å", "move_over_0.5_Å": "3 Zn and 2 O", "bonds_broken": "1 Zn–O", "bonds_made": "3 Zn–O"}, "its_own_atoms'_wavenumbers_cm⁻¹": [810, 480, 402, 347, 245, 240], "highest_filled_Kohn–Sham_level,_where_it's_over_the_valence_edge_and_lies_at_the_defect,_from_the_conduction_edge_eV": {"r²SCAN": -0.78, "HSE06": -2.03, "DD-PBE0": -3.28, "HISS": -3.05, "HSE06, relaxed": -1.94}, "formation_energy_eV": {"r²SCAN": -1.04, "HSE06": -1.15, "DD-PBE0": -2.13, "HISS": -1.89, "HSE06, relaxed": -1.18}, "of_which_the_images'_correction_in_r²SCAN_eV": 0.48, "to_add_for_a_free_energy_eV": {"against": "0.2 bar of O₂", "100 °C": 0.76}}], "between_the_charges'_forms_in_r²SCAN_Å": {"0 and −1": 2.0, "0 and −2": 2.1, "−1 and −2": 0.2}, "levels_from_the_conduction_edge_eV": {"(0/−2)": {"r²SCAN": -0.52, "HSE06": -0.75, "DD-PBE0": -1.24, "HISS": -1.09, "HSE06, relaxed": -0.77}, "(0/−1)": {"r²SCAN": -0.47, "HSE06": -0.68, "DD-PBE0": -1.18, "HISS": -1.04, "HSE06, relaxed": -0.7}, "(−1/−2)": {"r²SCAN": -0.57, "HSE06": -0.82, "DD-PBE0": -1.29, "HISS": -1.15, "HSE06, relaxed": -0.83}}, "correlation_energy_U,_the_second_electron's_level_less_the_first's_eV": {"r²SCAN": -0.11, "HSE06": -0.13, "DD-PBE0": -0.12, "HISS": -0.1, "HSE06, relaxed": -0.13}, "stablest_of_these_charges_at_the_conduction_edge,_before_any_hop": {"r²SCAN": "−2", "HSE06": "−2", "DD-PBE0": "−2", "HISS": "−2", "HSE06, relaxed": "−2"}, "those_methods_agree_on_it": true, "note_on_the_runs": "A run of rough relaxations has up to four, with the time of all and the steps of the longest.", "run_times": ["rough r²SCAN relaxations of a search, in our DFT code, 7 runs (158 atoms): 865 to 2,489 s each on 8 vCPUs (Intel Xeon).", "rough r²SCAN relaxations of a search, in our DFT code, 29 runs (156 to 158 atoms): 76 to 2,718 s each on 4 vCPUs (AMD EPYC, Intel Xeon).", "relaxations with a learned potential, and not DFT, 2 runs (158 atoms): 5 to 6 s each on one shared H100.", "r²SCAN relaxation and single point, in our DFT code (158 atoms): 319 s on 16 vCPUs (AMD EPYC).", "single points in HSE06, DD-PBE0, HISS, with the search for lower states, in our DFT code, 4 runs (156 to 158 atoms): 37 to 121 s each on one H100.", "HSE06 relaxation and single point, in our DFT code, 4 runs (156 to 158 atoms): 22 to 62 s each on one H100.", "r²SCAN force constants by finite differences, in our DFT code, 4 runs (156 to 158 atoms): 176 to 1,528 s each on 8 vCPUs (AMD EPYC, Intel Xeon).", "r²SCAN relaxation and single point, in our DFT code, 3 runs (156 to 158 atoms): 224 to 767 s each on 8 vCPUs (AMD EPYC, Intel Xeon).", "the molecule O₂ in each method, in our DFT code (2 atoms): 43 s on one H200.", "single points in r²SCAN, HSE06, DD-PBE0, HISS, with the search for lower states, in our DFT code (156 atoms): 105 s on one H100.", "single points in HSE06, with the search for lower states, in our DFT code (156 atoms): 33 s on one H100."]}